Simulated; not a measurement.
{"formula": "LiEuTiO4", "space_group": "Pbcm", "property": "relaxed structure and formation energy", "method": {"name": "r²SCAN", "program": "dft", "known_error": "On oxides and halides in our tests, it missed measured formation enthalpies by 0.07 eV per atom and volumes by 1% on average. Its competing phases and elements may have used one too. Put on one zero, their energies agreed within 0.13 meV per atom in nine of ten, but about one magnetic run in fifty ended in another state."}, "notes": ["The hull is built from a list of measured and predicted phases of these elements, in the same method. Most of those were relaxed by a learned potential and then loosely by DFT, which in a few left the potential's cell as it was.", "In our tests the cohesive energies of 22 transition metals missed by 0.4 eV per atom on average, and a compound carries its elements' errors in proportion.", "A label such as O1 counts that element's sites, in the structure's order.", "Our list of phases has no other structure of this formula, so none was compared.", "r²SCAN puts Eu's filled 4f levels too high, which narrows the gap of a compound of divalent Eu or closes it, and its volume can be 5% too small. It also binds trivalent Eu too weakly, by about 0.6 eV for each Eu atom beyond its usual error, in our test against measurement.", "Beside the open 4f shell of trivalent Ce, Eu or Yb, the gap in r²SCAN usually opens at the 4f levels, and was 4 to 8 times too narrow in our tests on five oxides.", "r²SCAN can choose the wrong magnetic order, or give one to a crystal that really has none."], "caution": "Some of these results are doubtful; see the notes after them.", "structure": {"cell": {"a": 11.447, "b": 5.384, "c": 5.307}, "sites": [["Li", "4c", -0.0135, 0.25, 0], ["Eu", "4d", 0.3813, 0.5221, 0.25], ["Ti", "4d", 0.2122, 0.0081, 0.25], ["O", "4c", 0.2615, 0.25, 0], ["O", "4c", 0.7649, 0.25, 0], ["O", "4d", 0.0581, 0.0245, 0.25], ["O", "4d", 0.4239, 0.9453, 0.25]], "relaxed_in": "r²SCAN", "before_relaxation": {"source": "a measured one from the Crystallography Open Database", "space_group": "Pbcm", "cell": {"a": 11.415, "b": 5.355, "c": 5.353}, "sites": [["Li", "4c", 0.01, 0.25, 0], ["Eu", "4d", 0.381, 0.52, 0.25], ["Ti", "4d", 0.21, 0.006, 0.25], ["O", "4c", 0.26, 0.25, 0], ["O", "4c", 0.755, 0.25, 0], ["O", "4d", 0.062, 0.03, 0.25], ["O", "4d", 0.412, 0.934, 0.25]]}}, "values": {"formation_energy_eV_per_atom": -3.072, "energy_above_hull_meV_per_atom": 50, "cohesive_energy_eV_per_atom": 5.9, "band_gap_eV": 0.09, "gap_is_direct": true, "least_direct_gap_eV": 0.09, "density_g_per_cm3": 5.5, "volume_Å3_per_atom": 11.68, "magnetic_order": "ferromagnetic", "kind_of_order_is_decided_in_this_method": false, "net_moment_μB_per_formula_unit": 6.0, "dimensions_of_bonding": 3, "is_polar": false, "nearest_neighbours_Å": {"Ti–O": 1.77, "Li–O": 1.98, "Eu–O": 2.27}, "neighbours": {"Li": "5 O (2 at 1.98, 2 at 2.05 and 1 at 2.54 Å) [distorted LiO₅ trigonal bipyramid]", "Eu": "8 O at 2.27 to 2.70 Å [1 more O at 3.14 Å]", "Ti": "6 O (1 at 1.77, 4 at 1.94 and 1 at 2.45 Å) [TiO₆ octahedron, uneven bonds, angles 77 to 105°]", "O1": "2 Ti at 1.94 Å (146° apart) and 2 Eu at 2.41 Å", "O2": "2 Ti at 1.94 Å (164° apart), 2 Eu at 2.46 Å and 1 Li at 2.54 Å", "O3": "1 Ti at 1.77 Å and 4 Li (2 at 1.98 and 2 at 2.05 Å)", "O4": "4 Eu (1 at 2.27, 1 at 2.33 and 2 at 2.70 Å) and 1 Ti at 2.45 Å"}, "shortest_distances_of_other_pairs_Å": {"Li–Li": 2.65, "Li–Ti": 2.98, "Eu–Ti": 3.26, "Eu–Eu": 3.61, "Ti–Ti": 3.72}, "lowest_mixture_of_other_formulas": [{"formula": "Eu2TiO5", "space_group": "Pnma", "share_of_atoms": 0.571, "formation_energy_eV_per_atom": -3.311, "structure_is_from": "the Materials Project"}, {"formula": "Li2TiO3", "space_group": "C2/c", "share_of_atoms": 0.429, "formation_energy_eV_per_atom": -2.871, "structure_is_from": "the Materials Project"}], "energy_above_that_mixture_meV_per_atom": 50}, "measured": ["Measured at an unlisted temperature: a = 11.415 Å, b = 5.355 Å and c = 5.353 Å (Toda et al., Journal of the Ceramic Society of Japan 104, 140, 1996; COD 1544430). The relaxed volume is the same. In the measured cell, the relaxed fractional coordinates put every atom within 0.27 Å of its measured place.", "Measured: volume 11.69 Å³/atom (diffraction)."], "notes_on_the_results": {"notes": ["DFT reaches this structure both by itself and after a learned potential has taken the relaxation's first steps. No distortion of lower symmetry was looked for, except any that an order of spins or orbitals brings, so the crystal may be unstable against one.", "Through its 5 O, Li shares edges with 4 Li and 2 Ti, and corners with 4 Li (Li–O–Li 141°), 2 Eu and 2 Ti. Through its 8 O, Eu shares faces with 2 Eu and 3 Ti, edges with 2 Eu and 1 Ti, and corners with 2 Li, 6 Eu and 1 Ti. Through its 6 O, Ti shares faces with 3 Eu, edges with 2 Li and 1 Eu, and corners with 2 Li, 1 Eu and 4 Ti (Ti–O–Ti 146 to 164°).", "The formation energy is relative to bcc Li, distorted bcc Eu (antiferromagnetic in r²SCAN), ω-Ti (lower in r²SCAN than its usual form) and O₂ molecules.", "The relaxed crystal is itself among the listed phases, one from the Materials Project, and the Materials Project or the COD lists a sample in its space group.", "Its Eu has a moment of about 6 μB, which marks it as trivalent, or nearly so. The real trivalent ion has no moment in its ground state, since its orbital moment, which is left out here, cancels its spin. r²SCAN also puts its one empty majority-spin 4f level at or just above the Fermi level, which closes any real gap or makes it far too narrow.", "The magnetic order is undecided, since the lowest states are too close to rank with confidence.", "The band gap is direct, at Γ. Both edges of the gap belong to the majority spin."]}, "run_times": {"relaxation_and_ground_state": ["The learned potential PET-OMat, first guess at the structure, which DFT may not use (28 atoms): 18 s on 4 vCPUs (AMD EPYC).", "r²SCAN single point, 2 runs (28 atoms, 36 k-points, spin-polarised): 38 to 42 s each on 4 vCPUs (AMD EPYC).", "r²SCAN single point, 19 runs (spin-polarised): from 17 s (28 atoms, 100 k-points, light settings) to 2.8 min (56 atoms, 160 k-points) on 16 vCPUs (AMD EPYC), summing to 17 min.", "r²SCAN relaxation, 3 runs (spin-polarised): from 28 s (28 atoms, 48 k-points, 6 steps) to 2.3 min (56 atoms, 32 k-points, 8 steps) on 16 vCPUs (AMD EPYC), summing to 3.7 min.", "r²SCAN single point with band energies, 2 runs (28 atoms, 320 k-points, spin-polarised): 52 s (bands at 4 k-points) and 1.9 min (bands at 153 k-points) on 16 vCPUs (AMD EPYC).", "Together these used 6.2 vCPU-hours."]}}